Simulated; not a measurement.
{"formula": "SiO2", "space_group": "C222_1", "property": "surface energy and band edges", "of": {"face": "(1 1 0)", "termination": "O, with Si at 0.54 Å beneath it as cut"}, "method": {"name": "r²SCAN on a slab, with HSE06 for the band edges that are marked so", "program": "dft", "known_error": "In our tests on ten faces, ionisation energies were on average 0.4 eV off in HSE06 and 0.8 in r²SCAN, and up to 1.1 and 1.7 too low (MgO), and seven faces' affinities 0.3 and 0.4 eV off on average, and up to 0.9 and 1.2; the surface energy is untested."}, "notes": ["The cut parts groups that share a corner in the crystal, and leaves the bridging O on only one of them. Such a face may bond again in a way that wasn't found, and lie much lower.", "The band edges are the crystal's own, and leave out the face's states in the gap.", "The cut breaks 4.8 Si–O (1.61 Å) bonds per nm², for the two new faces together.", "The slab is bare and stoichiometric. A learned potential (PET-OMat) chose its cut and starting positions, from which r²SCAN relaxed it, with its middle held. A reconstruction may have been missed.", "The remaining notes are on the crystal's structure and ground state.", "The gap in r²SCAN is typically 20 to 30% too narrow, by our tests."], "caution": "Some of these results are doubtful; see the notes after them.", "values": {"surface_energy_J_per_m2": 1.99, "ionisation_energy_eV": 9.4, "electron_affinity_eV": 3.07, "ionisation_energy_hse06_eV": 10.3, "electron_affinity_hse06_eV": 2.82, "gap_at_face_eV": 2.36, "filled_surface_states_above_valence_top_eV": 2.81, "empty_surface_states_below_conduction_bottom_eV": 1.15, "tensile_surface_stress_averaged_over_directions_N_per_m": 0.6, "outer_atoms_move_out_from_slab_middle_A": {"O": -0.14}}, "measured": ["Measured on SiO2 (phase not stated): electron affinity 0.9 eV.", "Measured on SiO2 (amorphous): electron affinity 0.9 eV (298 K).", "Measured on SiO2 (amorphous): ionisation energy 9.4 eV.", "Measured on SiO2 (amorphous): mean surface energy 0.27 J/m² (surface enthalpy).", "Measured on SiO2 (amorphous): mean surface energy 0.26 J/m² (siloxane (Si-O-Si) surface).", "Measured on SiO2 (amorphous): mean surface energy 0.26 J/m² (296 K, total surface energy (enthalpy), heat of solution)."], "structure": {"cell": {"a": 4.933, "b": 8.82, "c": 8.209}, "sites": [["Si", "8c", 0.0906, 0.1639, 0.4372], ["O", "4a", 0.809, 0, 0], ["O", "4b", 0, 0.1542, 0.25], ["O", "8c", 0.161, 0.2181, 0.9515]], "relaxed_in": "r²SCAN", "starting_structure": "a calculated one from the Materials Project", "slab": {"atoms": 60, "thickness_A": 21.5, "surface_cell": {"a": 5.05, "b": 8.21, "gamma": 90.0}}}, "ground_state": {"method": "r²SCAN", "program": "dft", "energy_above_hull_meV_per_atom": 9, "magnetic_order": "none"}, "notes_on_the_results": {"notes": ["The face's states suggest that broken Si–O bonds are left dangling, and a face that rebonds can have a far lower energy and other band edges.", "The gap is wider than any in our tests, so the band edges may be off by more than in those.", "The surface stress isn't converged with thickness: a thinner slab gives 0.4 N/m.", "The remaining notes are on the crystal's structure and ground state.", "The crystal's relaxation began in space group P2_1 with 12 atoms in the primitive cell, and ended within 0.03 Å of the higher symmetry of space group C222_1.", "The crystal lies 9 meV per atom above another structure of this formula, a measured one (COD 9005017) in space group P3_221."]}, "run_times": {"this_property": ["The learned potential PET-OMat, first guess at the structure, which DFT may not use (12 atoms): 9 s on 4 vCPUs (AMD EPYC).", "The learned potential PET-OMat, screening and relaxations of candidate slabs, 3 runs (at most 128 atoms): from 2.5 min (1 face) to 11 min (13 faces) on 16 vCPUs, summing to 18 min.", "r²SCAN relaxation in a fixed cell, 4 runs (cell with vacuum): from 21 s (36 atoms, 8 k-points, 7 steps) to 82 s (48 atoms, 8 k-points, 26 steps) on 16 vCPUs (AMD EPYC), summing to 3.6 min.", "r²SCAN single point, 5 runs: from 10 s (12 atoms, 72 k-points) to 31 s (36 atoms, 12 k-points, cell with vacuum) on 4 vCPUs (AMD EPYC), summing to 92 s.", "r²SCAN single point, 3 runs (cell with vacuum): from 19 s (60 atoms, 12 k-points) to 27 s (48 atoms, 15 k-points) on 16 vCPUs (AMD EPYC), summing to 70 s.", "r²SCAN single point with band energies (60 atoms, 12 k-points, bands at 22 k-points, cell with vacuum): 52 s on 16 vCPUs (AMD EPYC).", "r²SCAN single point with band energies, 2 runs (12 atoms, bands at 1 k-point): 8 s (32 k-points) and 8 s (48 k-points) on 4 vCPUs (AMD EPYC).", "HSE06 single point with band energies (12 atoms, 32 k-points, bands at 1 k-point): 10 s on 16 vCPUs (AMD EPYC).", "HSE06 single point (36 atoms, 6 k-points, cell with vacuum): 41 s on 16 vCPUs (AMD EPYC).", "Together these used 6.6 vCPU-hours.", "These runs were for 3 cuts of its faces together."]}}